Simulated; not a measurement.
{"formula": "Ti4CuC3", "space_group": "P6_3/mmc", "property": "magnetic ground state among collinear orders", "method": {"name": "r²SCAN", "program": "dft", "known_error": "On metals with no moment on V to Ni or in an f shell in our tests, it told rightly whether a magnet has a net moment or is an antiferromagnet in 4 of 7, gave moments to 7 of 18 that have no magnetic order, and made weak magnets' moments several times too large. Its competing phases and elements may have used any of our builds. Put on one zero, their energies agreed within 0.13 meV per atom in nine of ten, but about one magnetic run in fifty ended in another state."}, "notes": ["The moments are spins alone, and a site's is that within a sphere whose radius is about 0.4 of its atom's shortest bond.", "A label such as Ti1 counts that element's sites, in the structure's order."], "caution": "Some of these results are doubtful; see the notes after them.", "values": {"magnetic_order": "ferromagnetic", "kind_of_order_is_decided_in_this_method": false, "net_moment_μB_per_formula_unit": 0.48, "magnetisation_T": 0.06, "site_moments_μB": {"Ti1": 0.08, "Cu": 0.05}, "spin_polarisation_at_fermi_level_percent": -26, "list_of_orders": [{"order": "parallel spins", "energy_meV_per_magnetic_atom": -2.5}, {"order": "no moments", "energy_meV_per_magnetic_atom": 0}]}, "structure": {"cell": {"a": 3.069, "c": 22.631}, "sites": [["Ti", "4e", 0, 0, 0.1605], ["Ti", "4f", "1/3", "2/3", 0.0532], ["Cu", "2c", "1/3", "2/3", 0.25], ["C", "2a", 0, 0, 0], ["C", "4f", "1/3", "2/3", 0.6126]], "relaxed_in": "r²SCAN", "starting_structure": "a calculated one from the Open Quantum Materials Database"}, "ground_state": {"method": "r²SCAN", "program": "dft", "energy_above_hull_meV_per_atom": 83}, "notes_on_the_results": {"notes": ["By their coarse meshes of k-points, the list's energies can be several meV off.", "The polarisation is averaged over about 0.1 eV, and is negative since it favours the minority spin.", "The magnetic order is undecided, since the lowest states are too close to rank with confidence. One of them has no moments, and the values are for another. DFT often gives a metal weak moments that the real one lacks, so this one's may not be real.", "No state is clearly lower than this one, of those found from eight collinear starts. The list's distances and energies, per magnetic atom, are from rougher runs with fewer k-points, on the structure relaxed from parallel spins. With the full k-points, and relaxed only where that promised a gain, the best other state lies 2.3 meV per magnetic atom higher. One rougher run, whose opposed spins are slight within the atomic spheres, ended level with parallel spins, and isn't counted among the other states. The atoms that count as magnetic here are half of the Ti and all of the Cu."]}}